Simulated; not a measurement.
{"formula": "Ca2Ag3Al5", "space_group": "Ibam", "property": "Bader charges", "method": {"name": "r²SCAN, with Bader's analysis of the density", "program": "our DFT code", "known_error": "In our tests on over 100 crystals, our DFT code's and VASP's mean charges of an element differed by 0.01 e in the median, and by about 0.3 e at most, in perchlorates, where our DFT code's match a calculation with all the electrons."}, "notes": ["Sites are numbered by element in the order of the structure's list, and are given only where an element's atoms differ by 0.05 e or more.", "A Bader charge is not an oxidation state: in a salt it's usually smaller, and in an alloy it also counts how the atoms share the space.", "Our own script averages the atoms' charges, and gives any maximum of the density on a bond between two like atoms of a non-metal or metalloid to those atoms.", "Electrons between the atoms, as in an electride, count as an atom's unless the density has a maximum there."], "values": {"mean_charges_e": {"Ca": 1.4, "Ag": -1.81, "Al": 0.52}, "charges_of_unlike_sites_e": {"Ag1": -1.29, "Ag2": -2.07, "Al1": 0.99, "Al2": 0.44, "Al3": 0.38}, "mean_basin_volumes_Å3": {"Ca": 14.7, "Ag": 30.5, "Al": 16.9}}, "structure": {"cell": {"a": 11.38, "b": 11.997, "c": 6.025}, "sites": [["Ca", "8j", 0.2488, 0.3722, 0], ["Ag", "4a", 0, 0, 0.25], ["Ag", "8j", 0.1392, 0.6227, 0], ["Al", "4b", 0.5, 0, 0.25], ["Al", "8g", 0, 0.253, 0.25], ["Al", "8j", 0.1361, 0.1226, 0]], "relaxed_in": "r²SCAN", "starting_structure": "a calculated one from the Alexandria database"}, "ground_state": {"method": "r²SCAN", "program": "our DFT code", "energy_above_hull_meV_per_atom": 44, "magnetic_order": "none"}, "run_times": {"this_property": ["Our DFT code, r²SCAN single point with Bader charges (20 atoms, 256 k-points): 44 s on 16 vCPUs (Intel Xeon)."]}}